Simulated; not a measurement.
{"series": "on α-cristobalite SiO₂(101) with 4.9 single silanols per nm²: first PdL₂ binds at O–H and loses L as HL; and in this step N₂H₄ replaces the grafted group's L with NHNH₂, releasing HL", "what_changes": "the ligand L", "about": "These values are gathered from the members' own records, and the series may have further members that aren't given here. A pair of members is compared in the methods that have both. The methods disagree on it if two put it in opposite orders, each by more than any stated margin, and it's otherwise too close to tell if one is within that margin. Signs are counted likewise. A percentage is null where the mean size is within the margin. Agreement between methods doesn't show that they're right.", "quantities": [{"quantity": "the barrier from the lowest earlier minimum on the surface to the saddle, in eV", "methods_and_checks": ["Plane-wave PAW DFT on slabs in VASP 6.6.1, with no zero-point terms. A learned potential proposed the structures, r²SCAN+rVV10 converged them, and any other method is a single point on those. This sort of step missed our check against measurements. Against 4 measured apparent activation energies, of silanes with silica's OH and of water with Al–CH₃, with zero-point terms added, r²SCAN+rVV10 was off by 0.27 eV on average (31% of their mean size), and too low in 2. On the same structures the error was 0.26 eV (30%) in HSE06-D3(BJ), 0.28 eV (33%) in rev-vdW-DF2, 0.48 eV (56%) in RPBE. Of 5 differences over 0.3 eV between those cases, r²SCAN+rVV10 had the right sign in 3, and was off by 0.45 eV (55%) on average. One reference was measured in supercritical CO₂, and one is our slope through two measured rates. No barrier of a metal precursor, or on a nitride, was checked. As a rough test of energies, one molecule's ligand exchanges in r²SCAN+rVV10 released this share of a whole cycle's measured heat, which includes the film's condensation: 72% for Al₂O₃. These checks, and any counts of repeated searches, are from calculations in our DFT code, another code. On our DFT code's structures for 81 cases, VASP's barriers and energies differed from that code's by a mean 0.016 eV in r²SCAN+rVV10 (1.4% of their mean size), by 0.009 eV or less in HSE06-D3(BJ) and RPBE (under 1%), and by 0.031 eV in rev-vdW-DF2 (3%). In the 38 quickest of 64 cases that were repeated whole, r²SCAN+rVV10's values differed by a median 0.013 eV (1%). But three of those searches ended with another path or site, and had values up to fourfold, or 1.5 eV, apart. RPBE has no dispersion term, so can put a state that dispersion binds, as it does a large adsorbed molecule, far too high. The methods' agreement is therefore also counted without it. A value “on a cluster” is a hybrid's on the slab, corrected to the named method on a cluster that is cut from it, and so isn't independent of that hybrid's."], "members": [{"member": "acac", "note": "Its own record lists a doubt. Its largest rise ends at a product far above its lowest.", "r²SCAN+rVV10": 1.63, "HSE06-D3(BJ)": 1.61, "rev-vdW-DF2": 1.52, "RPBE": 1.52, "ωB97M-V on a cluster": 1.68}, {"member": "hfac", "note": "Its own record lists a doubt.", "r²SCAN+rVV10": 1.98, "HSE06-D3(BJ)": 2.06, "rev-vdW-DF2": 1.93, "RPBE": 1.88, "ωB97M-V on a cluster": 2.05}], "agreement": {"margin": 0.03, "all methods but RPBE and ωB97M-V on a cluster": {"on_each_member's_sign": {"agree": 2, "disagree": 0}, "on_each_pair's_order": {"agree": 1, "disagree": 0}}, "all methods": {"on_each_member's_sign": {"agree": 2, "disagree": 0}, "on_each_pair's_order": {"agree": 1, "disagree": 0}}, "HSE06-D3(BJ) against r²SCAN+rVV10": {"on_each_member's_sign": {"agree": 2, "disagree": 0}, "on_each_pair's_order": {"agree": 1, "disagree": 0}, "mean_difference": 0.03, "mean_absolute_difference_as_percent_of_the_mean_size": 2.8, "mean_absolute_difference_in_changes_between_members_as_percent_of_their_mean_size": 28.6}, "rev-vdW-DF2 against r²SCAN+rVV10": {"on_each_member's_sign": {"agree": 2, "disagree": 0}, "on_each_pair's_order": {"agree": 1, "disagree": 0}, "mean_difference": -0.08, "mean_absolute_difference_as_percent_of_the_mean_size": 4.4, "mean_absolute_difference_in_changes_between_members_as_percent_of_their_mean_size": 17.1}, "RPBE against r²SCAN+rVV10": {"on_each_member's_sign": {"agree": 2, "disagree": 0}, "on_each_pair's_order": {"agree": 1, "disagree": 0}, "mean_difference": -0.105, "mean_absolute_difference_as_percent_of_the_mean_size": 5.8, "mean_absolute_difference_in_changes_between_members_as_percent_of_their_mean_size": 2.9}, "ωB97M-V on a cluster against r²SCAN+rVV10": {"on_each_member's_sign": {"agree": 2, "disagree": 0}, "on_each_pair's_order": {"agree": 1, "disagree": 0}, "mean_difference": 0.06, "mean_absolute_difference_as_percent_of_the_mean_size": 3.3, "mean_absolute_difference_in_changes_between_members_as_percent_of_their_mean_size": 5.7}}}, {"quantity": "the largest rise on the whole way from the reactants to the products, any desorption included, in eV", "methods_and_checks": ["Plane-wave PAW DFT on slabs in VASP 6.6.1, with no zero-point terms. A learned potential proposed the structures, r²SCAN+rVV10 converged them, and any other method is a single point on those. This sort of step missed our check against measurements. Against 4 measured apparent activation energies, of silanes with silica's OH and of water with Al–CH₃, with zero-point terms added, r²SCAN+rVV10 was off by 0.27 eV on average (31% of their mean size), and too low in 2. On the same structures the error was 0.26 eV (30%) in HSE06-D3(BJ), 0.28 eV (33%) in rev-vdW-DF2, 0.48 eV (56%) in RPBE. Of 5 differences over 0.3 eV between those cases, r²SCAN+rVV10 had the right sign in 3, and was off by 0.45 eV (55%) on average. One reference was measured in supercritical CO₂, and one is our slope through two measured rates. No barrier of a metal precursor, or on a nitride, was checked. As a rough test of energies, one molecule's ligand exchanges in r²SCAN+rVV10 released this share of a whole cycle's measured heat, which includes the film's condensation: 72% for Al₂O₃. These checks, and any counts of repeated searches, are from calculations in our DFT code, another code. On our DFT code's structures for 81 cases, VASP's barriers and energies differed from that code's by a mean 0.016 eV in r²SCAN+rVV10 (1.4% of their mean size), by 0.009 eV or less in HSE06-D3(BJ) and RPBE (under 1%), and by 0.031 eV in rev-vdW-DF2 (3%). In the 38 quickest of 64 cases that were repeated whole, r²SCAN+rVV10's values differed by a median 0.013 eV (1%). But three of those searches ended with another path or site, and had values up to fourfold, or 1.5 eV, apart. RPBE has no dispersion term, so can put a state that dispersion binds, as it does a large adsorbed molecule, far too high. The methods' agreement is therefore also counted without it. A value “on a cluster” is a hybrid's on the slab, corrected to the named method on a cluster that is cut from it, and so isn't independent of that hybrid's."], "members": [{"member": "acac", "note": "Its own record lists a doubt. Its largest rise ends at a product far above its lowest.", "r²SCAN+rVV10": 2.77, "HSE06-D3(BJ)": 2.78, "rev-vdW-DF2": 2.38, "RPBE": 1.53}, {"member": "hfac", "note": "Its own record lists a doubt.", "r²SCAN+rVV10": 2.42, "HSE06-D3(BJ)": 2.28, "rev-vdW-DF2": 2.18, "RPBE": 1.88, "ωB97M-V on a cluster": 2.28}], "agreement": {"margin": 0.03, "all methods but RPBE and ωB97M-V on a cluster": {"on_each_member's_sign": {"agree": 2, "disagree": 0}, "on_each_pair's_order": {"agree": 1, "disagree": 0}}, "all methods": {"on_each_member's_sign": {"agree": 2, "disagree": 0}, "on_each_pair's_order": {"agree": 0, "disagree": 1}}, "HSE06-D3(BJ) against r²SCAN+rVV10": {"on_each_member's_sign": {"agree": 2, "disagree": 0}, "on_each_pair's_order": {"agree": 1, "disagree": 0}, "mean_difference": -0.065, "mean_absolute_difference_as_percent_of_the_mean_size": 2.9, "mean_absolute_difference_in_changes_between_members_as_percent_of_their_mean_size": 42.9}, "rev-vdW-DF2 against r²SCAN+rVV10": {"on_each_member's_sign": {"agree": 2, "disagree": 0}, "on_each_pair's_order": {"agree": 1, "disagree": 0}, "mean_difference": -0.315, "mean_absolute_difference_as_percent_of_the_mean_size": 12.1, "mean_absolute_difference_in_changes_between_members_as_percent_of_their_mean_size": 42.9}, "RPBE against r²SCAN+rVV10": {"on_each_member's_sign": {"agree": 2, "disagree": 0}, "on_each_pair's_order": {"agree": 0, "disagree": 1}, "mean_difference": -0.89, "mean_absolute_difference_as_percent_of_the_mean_size": 34.3, "mean_absolute_difference_in_changes_between_members_as_percent_of_their_mean_size": 200.0}}}, {"quantity": "the saddle's energy from the gas, in eV", "methods_and_checks": ["Plane-wave PAW DFT on slabs in VASP 6.6.1, with no zero-point terms. A learned potential proposed the structures, r²SCAN+rVV10 converged them, and any other method is a single point on those. This sort of step missed our check against measurements. Against 4 measured apparent activation energies, of silanes with silica's OH and of water with Al–CH₃, with zero-point terms added, r²SCAN+rVV10 was off by 0.27 eV on average (31% of their mean size), and too low in 2. On the same structures the error was 0.26 eV (30%) in HSE06-D3(BJ), 0.28 eV (33%) in rev-vdW-DF2, 0.48 eV (56%) in RPBE. Of 5 differences over 0.3 eV between those cases, r²SCAN+rVV10 had the right sign in 3, and was off by 0.45 eV (55%) on average. One reference was measured in supercritical CO₂, and one is our slope through two measured rates. No barrier of a metal precursor, or on a nitride, was checked. As a rough test of energies, one molecule's ligand exchanges in r²SCAN+rVV10 released this share of a whole cycle's measured heat, which includes the film's condensation: 72% for Al₂O₃. These checks, and any counts of repeated searches, are from calculations in our DFT code, another code. On our DFT code's structures for 81 cases, VASP's barriers and energies differed from that code's by a mean 0.016 eV in r²SCAN+rVV10 (1.4% of their mean size), by 0.009 eV or less in HSE06-D3(BJ) and RPBE (under 1%), and by 0.031 eV in rev-vdW-DF2 (3%). In the 38 quickest of 64 cases that were repeated whole, r²SCAN+rVV10's values differed by a median 0.013 eV (1%). But three of those searches ended with another path or site, and had values up to fourfold, or 1.5 eV, apart. RPBE has no dispersion term, so can put a state that dispersion binds, as it does a large adsorbed molecule, far too high. The methods' agreement is therefore also counted without it. A value “on a cluster” is a hybrid's on the slab, corrected to the named method on a cluster that is cut from it, and so isn't independent of that hybrid's."], "members": [{"member": "acac", "note": "Its own record lists a doubt. Its largest rise ends at a product far above its lowest.", "r²SCAN+rVV10": -0.18, "HSE06-D3(BJ)": -0.11, "rev-vdW-DF2": -0.26, "RPBE": 0.38, "ωB97M-V on a cluster": 0.02}, {"member": "hfac", "note": "Its own record lists a doubt.", "r²SCAN+rVV10": 0.22, "HSE06-D3(BJ)": 0.31, "rev-vdW-DF2": 0.19, "RPBE": 0.61, "ωB97M-V on a cluster": 0.34}], "agreement": {"margin": 0.03, "all methods but RPBE and ωB97M-V on a cluster": {"on_each_member's_sign": {"agree": 2, "disagree": 0}, "on_each_pair's_order": {"agree": 1, "disagree": 0}}, "all methods": {"on_each_member's_sign": {"agree": 1, "disagree": 1}, "on_each_pair's_order": {"agree": 1, "disagree": 0}}, "HSE06-D3(BJ) against r²SCAN+rVV10": {"on_each_member's_sign": {"agree": 2, "disagree": 0}, "on_each_pair's_order": {"agree": 1, "disagree": 0}, "mean_difference": 0.08, "mean_absolute_difference_as_percent_of_the_mean_size": 40.0, "mean_absolute_difference_in_changes_between_members_as_percent_of_their_mean_size": 5.0}, "rev-vdW-DF2 against r²SCAN+rVV10": {"on_each_member's_sign": {"agree": 2, "disagree": 0}, "on_each_pair's_order": {"agree": 1, "disagree": 0}, "mean_difference": -0.055, "mean_absolute_difference_as_percent_of_the_mean_size": 27.5, "mean_absolute_difference_in_changes_between_members_as_percent_of_their_mean_size": 12.5}, "RPBE against r²SCAN+rVV10": {"on_each_member's_sign": {"agree": 1, "disagree": 1}, "on_each_pair's_order": {"agree": 1, "disagree": 0}, "mean_difference": 0.475, "mean_absolute_difference_as_percent_of_the_mean_size": 237.5, "mean_absolute_difference_in_changes_between_members_as_percent_of_their_mean_size": 42.5}, "ωB97M-V on a cluster against r²SCAN+rVV10": {"on_each_member's_sign": {"agree": 1, "disagree": 0, "too_close_to_tell": 1}, "on_each_pair's_order": {"agree": 1, "disagree": 0}, "mean_difference": 0.16, "mean_absolute_difference_as_percent_of_the_mean_size": 80.0, "mean_absolute_difference_in_changes_between_members_as_percent_of_their_mean_size": 20.0}}}, {"quantity": "the adsorption energy, in eV", "methods_and_checks": ["Plane-wave PAW DFT on slabs in VASP 6.6.1, with no zero-point terms. A learned potential proposed the structures, r²SCAN+rVV10 converged them, and any other method is a single point on those. This sort of step missed our check against measurements. Against 4 measured apparent activation energies, of silanes with silica's OH and of water with Al–CH₃, with zero-point terms added, r²SCAN+rVV10 was off by 0.27 eV on average (31% of their mean size), and too low in 2. On the same structures the error was 0.26 eV (30%) in HSE06-D3(BJ), 0.28 eV (33%) in rev-vdW-DF2, 0.48 eV (56%) in RPBE. Of 5 differences over 0.3 eV between those cases, r²SCAN+rVV10 had the right sign in 3, and was off by 0.45 eV (55%) on average. One reference was measured in supercritical CO₂, and one is our slope through two measured rates. No barrier of a metal precursor, or on a nitride, was checked. As a rough test of energies, one molecule's ligand exchanges in r²SCAN+rVV10 released this share of a whole cycle's measured heat, which includes the film's condensation: 72% for Al₂O₃. These checks, and any counts of repeated searches, are from calculations in our DFT code, another code. On our DFT code's structures for 81 cases, VASP's barriers and energies differed from that code's by a mean 0.016 eV in r²SCAN+rVV10 (1.4% of their mean size), by 0.009 eV or less in HSE06-D3(BJ) and RPBE (under 1%), and by 0.031 eV in rev-vdW-DF2 (3%). In the 38 quickest of 64 cases that were repeated whole, r²SCAN+rVV10's values differed by a median 0.013 eV (1%). But three of those searches ended with another path or site, and had values up to fourfold, or 1.5 eV, apart. RPBE has no dispersion term, so can put a state that dispersion binds, as it does a large adsorbed molecule, far too high. The methods' agreement is therefore also counted without it. A value “on a cluster” is a hybrid's on the slab, corrected to the named method on a cluster that is cut from it, and so isn't independent of that hybrid's."], "members": [{"member": "acac", "note": "Its own record lists a doubt. In its adsorbed state a bond of the surface's own has already changed. Its largest rise ends at a product far above its lowest.", "r²SCAN+rVV10": -1.81, "HSE06-D3(BJ)": -1.72, "rev-vdW-DF2": -1.78, "RPBE": -1.14, "ωB97M-V on a cluster": -1.66}, {"member": "hfac", "note": "Its own record lists a doubt. In its adsorbed state a bond of the surface's own has already changed.", "r²SCAN+rVV10": -1.77, "HSE06-D3(BJ)": -1.75, "rev-vdW-DF2": -1.74, "RPBE": -1.28, "ωB97M-V on a cluster": -1.7}], "agreement": {"margin": 0.03, "all methods but RPBE and ωB97M-V on a cluster": {"on_each_member's_sign": {"agree": 2, "disagree": 0}, "on_each_pair's_order": {"agree": 0, "disagree": 0, "too_close_to_tell": 1}}, "all methods": {"on_each_member's_sign": {"agree": 2, "disagree": 0}, "on_each_pair's_order": {"agree": 0, "disagree": 1}}, "HSE06-D3(BJ) against r²SCAN+rVV10": {"on_each_member's_sign": {"agree": 2, "disagree": 0}, "on_each_pair's_order": {"agree": 0, "disagree": 0, "too_close_to_tell": 1}, "mean_difference": 0.055, "mean_absolute_difference_as_percent_of_the_mean_size": 3.1, "mean_absolute_difference_in_changes_between_members_as_percent_of_their_mean_size": 175.0}, "rev-vdW-DF2 against r²SCAN+rVV10": {"on_each_member's_sign": {"agree": 2, "disagree": 0}, "on_each_pair's_order": {"agree": 1, "disagree": 0}, "mean_difference": 0.03, "mean_absolute_difference_as_percent_of_the_mean_size": 1.7, "mean_absolute_difference_in_changes_between_members_as_percent_of_their_mean_size": 0.0}, "RPBE against r²SCAN+rVV10": {"on_each_member's_sign": {"agree": 2, "disagree": 0}, "on_each_pair's_order": {"agree": 0, "disagree": 1}, "mean_difference": 0.58, "mean_absolute_difference_as_percent_of_the_mean_size": 32.4, "mean_absolute_difference_in_changes_between_members_as_percent_of_their_mean_size": 450.0}, "ωB97M-V on a cluster against r²SCAN+rVV10": {"on_each_member's_sign": {"agree": 2, "disagree": 0}, "on_each_pair's_order": {"agree": 0, "disagree": 1}, "mean_difference": 0.11, "mean_absolute_difference_as_percent_of_the_mean_size": 6.1, "mean_absolute_difference_in_changes_between_members_as_percent_of_their_mean_size": 200.0}}}, {"quantity": "the reaction energy, in eV", "methods_and_checks": ["Plane-wave PAW DFT on slabs in VASP 6.6.1, with no zero-point terms. A learned potential proposed the structures, r²SCAN+rVV10 converged them, and any other method is a single point on those. This sort of step missed our check against measurements. Against 4 measured apparent activation energies, of silanes with silica's OH and of water with Al–CH₃, with zero-point terms added, r²SCAN+rVV10 was off by 0.27 eV on average (31% of their mean size), and too low in 2. On the same structures the error was 0.26 eV (30%) in HSE06-D3(BJ), 0.28 eV (33%) in rev-vdW-DF2, 0.48 eV (56%) in RPBE. Of 5 differences over 0.3 eV between those cases, r²SCAN+rVV10 had the right sign in 3, and was off by 0.45 eV (55%) on average. One reference was measured in supercritical CO₂, and one is our slope through two measured rates. No barrier of a metal precursor, or on a nitride, was checked. As a rough test of energies, one molecule's ligand exchanges in r²SCAN+rVV10 released this share of a whole cycle's measured heat, which includes the film's condensation: 72% for Al₂O₃. These checks, and any counts of repeated searches, are from calculations in our DFT code, another code. On our DFT code's structures for 81 cases, VASP's barriers and energies differed from that code's by a mean 0.016 eV in r²SCAN+rVV10 (1.4% of their mean size), by 0.009 eV or less in HSE06-D3(BJ) and RPBE (under 1%), and by 0.031 eV in rev-vdW-DF2 (3%). In the 38 quickest of 64 cases that were repeated whole, r²SCAN+rVV10's values differed by a median 0.013 eV (1%). But three of those searches ended with another path or site, and had values up to fourfold, or 1.5 eV, apart. RPBE has no dispersion term, so can put a state that dispersion binds, as it does a large adsorbed molecule, far too high. The methods' agreement is therefore also counted without it. A value “on a cluster” is a hybrid's on the slab, corrected to the named method on a cluster that is cut from it, and so isn't independent of that hybrid's."], "members": [{"member": "acac", "note": "Its own record lists a doubt. Its largest rise ends at a product far above its lowest.", "r²SCAN+rVV10": 0.29, "HSE06-D3(BJ)": 0.23, "rev-vdW-DF2": 0.15, "RPBE": -0.13}, {"member": "hfac", "note": "Its own record lists a doubt.", "r²SCAN+rVV10": 0.31, "HSE06-D3(BJ)": 0.15, "rev-vdW-DF2": 0.15, "RPBE": -0.15}], "agreement": {"margin": 0.03, "all methods but RPBE": {"on_each_member's_sign": {"agree": 2, "disagree": 0}, "on_each_pair's_order": {"agree": 0, "disagree": 0, "too_close_to_tell": 1}}, "all methods": {"on_each_member's_sign": {"agree": 0, "disagree": 2}, "on_each_pair's_order": {"agree": 0, "disagree": 0, "too_close_to_tell": 1}}, "HSE06-D3(BJ) against r²SCAN+rVV10": {"on_each_member's_sign": {"agree": 2, "disagree": 0}, "on_each_pair's_order": {"agree": 0, "disagree": 0, "too_close_to_tell": 1}, "mean_difference": -0.11, "mean_absolute_difference_as_percent_of_the_mean_size": 36.7, "mean_absolute_difference_in_changes_between_members_as_percent_of_their_mean_size": null}, "rev-vdW-DF2 against r²SCAN+rVV10": {"on_each_member's_sign": {"agree": 2, "disagree": 0}, "on_each_pair's_order": {"agree": 0, "disagree": 0, "too_close_to_tell": 1}, "mean_difference": -0.15, "mean_absolute_difference_as_percent_of_the_mean_size": 50.0, "mean_absolute_difference_in_changes_between_members_as_percent_of_their_mean_size": null}, "RPBE against r²SCAN+rVV10": {"on_each_member's_sign": {"agree": 0, "disagree": 2}, "on_each_pair's_order": {"agree": 0, "disagree": 0, "too_close_to_tell": 1}, "mean_difference": -0.44, "mean_absolute_difference_as_percent_of_the_mean_size": 146.7, "mean_absolute_difference_in_changes_between_members_as_percent_of_their_mean_size": null}}}]}